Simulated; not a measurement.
{"film": "Co", "face": "Co(0001)", "precursor": "CoCl2", "co_reactants": ["Si2H6"], "about": "A calculated cycle of thermal atomic layer deposition (ALD), in growth on one face of the film itself, so it says nothing of nucleation on another material. Its values are calculated, and use a measurement only where they say so. The precursor and the process may never have been tried, and volatility wasn't calculated. * marks an adsorbed species, (g) a gas and (s) a solid. Formulas show which atoms are joined, and no multiple bonds.", "caveat": "In rev-vdW-DF2's tests of this slab with Cl, CO and an adatom, a finer k-mesh than the energies' moved an energy of adsorption by up to 0.02 eV (1.2%), a wider cell (where the site was the same) by 0.01 eV (0.7%), and more held layers by 0.02 eV (0.9%), where the percentages are of those energies' mean size. r²SCAN+rVV10 makes the clean slab a stronger magnet than rev-vdW-DF2 does (1.80 μB an atom against 1.67), and can stand apart on it: counted from CH₄ and H₂, it puts a C atom 0.67 eV higher, against at most 0.13 on the pure metals without spin.", "series": ["Thermal ALD on Co(0001) with Si2H6, in which the metal's precursor changes", "Thermal ALD on Co(0001) from CoCl2, in which the co-reactant changes", "Thermal ALD from CoCl2 and Si2H6, in which the film or its face changes"], "conditions": "CoCl2 at 10 Pa for 2 s, then Si2H6 at 100 Pa for 10 s, each followed by 5 s in vacuum. Single CoCl2 units are in equilibrium with larger molecules, which are taken to land as such units with no barrier.", "method": {"slab": "The slab was cut from the crystal at rev-vdW-DF2's lattice (a = 2.478, c = 4.003 Å), and is 6.0 Å thick, with its lowest 50% of atoms held. It's a magnet in rev-vdW-DF2, with up to 1.7 μB on an atom, and the learned potentials that proposed its structures take no spin.", "dft": "Plane-wave PAW DFT in our DFT code. Each adsorbed fragment and each step was calculated alone on a slab about 11 to 14 Å wide. Learned potentials proposed poses and paths, and rev-vdW-DF2 gave the structures and the adsorbates' harmonic vibrations. r²SCAN+rVV10, optB88-vdW and RPBE are single points on those. optB88-vdW is close kin to rev-vdW-DF2, so their agreement shows little. RPBE has no dispersion, and can leave a molecule unbound on those structures, which acts as a false barrier to its landing, so its kinetics means little for bulky precursors.", "network": "The steps were listed by rule: the loss of each ligand, the scissions of small fragments, chosen transfers of H and of ligands, and the ways to volatile products. A step outside that list may be faster. A metal complex or silane that any of our cycles doses is taken only in the pose in which it lands, even where a step makes it on the face. Some have a form that is lower by 0.2 to about 2 eV, so such a step can be far too slow.", "rates": "Harmonic transition-state theory, on the adsorbates' own modes less a saddle's lowest, with those under 50 cm⁻¹ raised to that, and ideal gases with their full entropy. There's no tunnelling, and equivalent paths count once. Diffusion and a molecule's landing in its adsorbed state are assumed to have no barrier. An atom joins or leaves a solid, with no barrier, as a bare adatom. On a flat face a lone one usually lies well above the solid, so the last ligand may leave more easily at a real step or island. A metal atom can also do so with one of the face's O, as at a kink, and in a further run with one halogen. Either can give etching, which may or may not be real. Where DFT's layers of a compound film's own elements, or of Al or Zn, gather into islands, atoms also pass straight between those and the solids, which can speed etching as well as growth, though a step's values are a lone adatom's. Other atoms first have to leave theirs.", "simulation": "Our own mean-field rate equations, with 15 sites a nm² and nothing fitted to measurements, ran from the clean face for up to 100 cycles. Residues can go on building up for thousands, so even a growth that isn't marked as still changing may later fall, or stop. By-products never return, one with a metal, Si or B but no C or H leaves no faster than its vapour pressure in that functional allows (where it isn't also a reactant, and the calculated solids and 100 Pa of O2 can make it up; RPBE's is often many powers of ten above the others', and can give false etching), and the face keeps its structure. In a cycle, residues stay on top and block the face, and a solid that their chemical potentials favour is only noted. The precursor was also run by itself, on the steps that all its cycles on this face share, and once more with its metal's carbides, nitrides, oxides and phosphides free to grow and one atomic layer of the film within reach. Any carbon of its own can also become graphite, with no barrier, in a third such run, and in no other. In those three its own O, and its N except on a nitride, are crowded as its other fragments are. No other solid has a surface of its own, so the model can miss the growth of an oxide that ends a real window. The cycles ended sooner only where they repeated exactly, or were very slow to integrate. Any others are marked as still changing if their deposit varied by over 5% plus 0.005 atoms a nm² in the last 30, unless they swing. A swing's mean can depend on the time steps. Si or B that nothing takes up stays adsorbed, so its dose limits itself by assumption. Bare foreign adatoms that are under 1e-20 a site name no solid, unless the face also holds islands of them, or bare carbon chains.", "crowding": "A fragment's binding weakens as in DFT's layers of it, or of one with the same two or more atoms other than H, and steeply beyond the densest, which a small cell can make too sharp for a large ligand. Any other, and NH3, is raised by the layer's spreading pressure times its van der Waals footprint, and if it's volatile by at most its binding. Any attraction in DFT's layers is left out, unless single atoms gather into islands. A gas with a calculated vapour pressure counts as volatile above 1e-4 Pa, a sharp switch that can itself start or stop the growth. Only this cycle's own layers lend their curves, so another cycle on this face may crowd the same fragment differently. A molecule that may lie on top of the layer takes almost no room, so one that evaporates slowly can pile up past a layer. A metal complex's saddle is raised as its reactants are, and any other by the mean of its two sides. There are no hydrogen bonds between unlike species, so NH3 and H2O are hindered too much. In 5678 of our rev-vdW-DF2 calculations of a fragment or a saddle in a layer of another, made after this rule was chosen, the mean rise was 0.52 eV, and 0.80 eV by this rule, whose mean error was 0.50 eV (77% of the rises' mean size). 40% of those layers were of O, CO, Cl or F, and 75% on pure metals. A full layer can jam, since a step's products need their whole size in it, which can give a false lack of growth. Growth can be very sensitive to those sizes: making one residue 7% smaller cut one cycle's a hundredfold, and giving fragments that differ only in H their own sizes, in place of one, moved some onsets by over 200 K, in several functionals alike. The model also assumes that H crowds only H, that bare metal atoms crowd only each other, that a co-reactant's own O, N, halogen, Si, B, Al or Zn species crowd only each other (but for O beside a halide or oxide precursor), and that all the rest crowd each other. In DFT's layers those groups do crowd each other. The assumption stands in for a real layer's defects and for reactions on top of it, so the groups' amounts can add up to more than a real face holds. One further run has a single group."}, "checks_against_measurements": ["This model missed our pass mark against published processes (70% of each outcome right, and temperatures within 50 K, better than guessing their median and 75% in order). So did an earlier version, whose cases guided its changes. It ran at its own doses, on flat faces, and is fitted to no case, but wasn't built blind to any. Growth counted, self-limited or not, at any temperature that the paper tried, unless one foreign solid stayed favoured. The figures are rev-vdW-DF2's. Its new cases are too few for a pass. Of 6 processes that grew the metal, it grew it in 3, but all of those are just old cases with one more dose. In 6 that grew an oxide or a nitride, it grew no metal, but nothing else either. For 7 precursors, its temperatures of decomposition were a mean 219 K from the published ones (42% of the absolute temperature; +162 K with its sign), or 120 K (23%; +40 K) if their carbon can become graphite, against 85 K for guessing their median. Many of the published ones are only upper bounds, and one is disputed. On the old cases, which are no test of the changes, it grew the metal in 19 of the 24 that did (RPBE in 4, and rev-vdW-DF2 in 2 if every adsorbate crowds every other), and wrongly in 3 of the 11 that didn't. It was off by 78 K (16%; +58 K) in 18 lowest reported temperatures of growth, against 47 K for guessing, and by 267 K (50%; +255 K) in 8 of decomposition, or 126 K (24%; +37 K) with graphite, against 86 K. Temperatures outside 50 to 650 °C count as those ends, and without graphite 9 of the 15 precursors didn't decompose below 650 °C. Most of the processes that grew the metal burn the ligands of Ru, Rh or Ir, and none confirms the model's growth from a chloride, or of a silicide or an aluminide.", "The model also missed our pass mark on published processes for Co, Cu, Ni, Pt, W and four nitrides, with no silicide or aluminide among them. They were listed beforehand, but the model was then changed after runs on closely related cycles, and a few weren't calculated. In rev-vdW-DF2 it grew the metal in 13 of 15 that did (7 if every adsorbate crowds every other, and 4 in RPBE), though two of those were only a Cu precursor's own decomposition. The count stayed at 13 until more of nitrogen's steps were added, which made it 14, but that came after these results had been seen, so the gain is no test. It grew the metal in just 2 of 12 more that had been set aside as poorer tests. It grew a conducting nitride in 2 of 10 that did, and only from 450 °C. Of 28 that gave an oxide, another nitride or nothing, it wrongly grew the conductor in 11 (4 with that crowding), and nothing in 14. With O₂ or O₃ as the only co-reactant, all 12 processes of Co, Cu, Ni and W really gave oxides, but it gave the metal in 7. It was off by a mean 122 K (23% of the absolute temperature; +89 K with its sign) in 11 lowest reported temperatures of growth, most of all on the nitrides, against 79 K for guessing their median. In 11 temperatures of decomposition, many only bounds and none on Cu or Ni, it was off by 264 K (51%; +264 K), or 135 K (26%; +84 K) with graphite, against 66 K. Those figures count as 650 °C the 2 that didn't grow below that, and the 7 that didn't decompose (1 with graphite).", "Against the tabulated enthalpies of 26 whole reactions of 12 precursors (halides, carbonyls and RuO₄), for each molecule of precursor, the mean absolute error was 1.57 eV (47% of the mean size) in rev-vdW-DF2, 1.59 (47%) in r²SCAN+rVV10, 1.94 (57%) in optB88-vdW and 1.76 (52%) in RPBE. Every one was too far uphill in every method, so the methods' spread doesn't show this error. VASP repeated three of them in all but RPBE, and was a further 0.05 to 0.36 eV uphill (2% to 13% of the error). In rev-vdW-DF2, 93 differences between them of over 0.3 eV (5.1 on average) were 15% off, and 95% had the right sign. So rev-vdW-DF2 missed our pass mark (0.5 eV and 15%). For 3 that burn two precursors' ligands, the mean absolute error was 5.53 eV (8.9% of the mean size) in rev-vdW-DF2, 4.46 (7.1%) in r²SCAN+rVV10, 5.67 (9.1%) in optB88-vdW and 4.88 (7.8%) in RPBE. So rev-vdW-DF2 missed our pass mark (the same).", "Against 15 barriers of small molecules on Ru, Rh, Ir and NiAl, derived from measurements (three are those of functionals that match molecular beams, one of them RPBE), the mean absolute error was 0.41 eV (46% of the mean size) in rev-vdW-DF2, 0.50 (55%) in r²SCAN+rVV10, 0.35 (39%) in optB88-vdW and 0.16 (18%) in RPBE. On average rev-vdW-DF2 put the 7 from the gas 0.56 eV (77%) too low, the 5 splittings on the surface 0.29 eV (31%) too low and the 3 recombinations 0.28 eV (22%) too high. In rev-vdW-DF2, 29 differences between them of over 0.2 eV (0.87 on average) were 58% off, and 86% had the right sign. So rev-vdW-DF2 missed our pass mark (0.2 eV and 25%, with differences under 50% off and 85% right in sign). RPBE met it. Trends between faces are barely tested. No measured case had a halogen, a precursor or a large ligand, or was on Mo or a silicide.", "Against 9 binding energies of H, O and small molecules on Ru, Rh and Ir, derived from measurements, the mean absolute error was 0.33 eV (29% of the mean size) in rev-vdW-DF2, 0.49 (43%) in r²SCAN+rVV10, 0.33 (29%) in optB88-vdW and 0.29 (25%) in RPBE. In rev-vdW-DF2, all of them were too strong. RPBE's error is mostly that of NH₃ and two alkanes, which it binds too weakly or not at all. In rev-vdW-DF2, 7 differences between them of over 0.2 eV (0.61 on average) were 25% off, and 100% had the right sign. So rev-vdW-DF2 missed our pass mark (0.2 eV and 25%, with differences under 50% off and 85% right in sign). Trends between faces are barely tested. No measured case had a halogen, a precursor or a large ligand, or was on Mo or a compound."], "this_network": {"fragments": 25, "steps": {"with a saddle": 11, "with no saddle on their lowest proposed path": 4, "with an estimated top": 5, "dropped, since a fragment of theirs falls apart by itself": 14}, "layers": 6}, "how_steps_are_given": "Each functional's list is the reaction energy and the barrier (electronic, in eV), and log10 of the rate constant per second at 200, 300 and 400 °C. All are for the bare face, and count from reactants that lie apart, so crowding changes them. A rate is the constant times each reactant's coverage, and a landing's is for one site at its dose's pressure. The bonds and the prefactor are rev-vdW-DF2's, and the prefactor goes with the electronic barrier at 300 °C. The lists of fastest steps rank only scissions, chosen transfers and desorption, and not additions or most other reverse steps, which may be faster.", "cycle": {"simulation": "rev-vdW-DF2's at 225 °C", "outcome": "self-limited growth", "its last cycle's balance for each Co atom, to two figures, without traces but with side reactions, which an endless supply of gas can make huge": "0.49 [CoCl2]2(g) + 0.42 Si2H6(g) → Co(s) + 0.13 SiCl4(g) + 0.078 SiHCl3(g) + 0.17 SiH2Cl2(g) + 0.45 SiCl2(g) + H2(g)", "route": "One closed route along that cycle's net flows, for one unit of Co. Others run beside it, so its net reaction needn't be the balance.", "net": {"reaction": "1/2 [CoCl2]2(g) + 1/2 Si2H6(g) → Co(s) + SiCl2(g) + 3/2 H2(g)", "electronic energy, and free energy at 200, 300 and 400 °C with each gas at 1 bar, in eV": {"rev-vdW-DF2": [-0.97, -1.82, -1.97, -2.13], "r²SCAN+rVV10": [-0.17, -1.02, -1.17, -1.33], "optB88-vdW": [-0.85, -1.7, -1.85, -2.01], "RPBE": [-0.54, -1.39, -1.54, -1.7]}, "agreement": "The functionals agree on the sign at 300 °C, where they differ by up to 0.80 eV, or 49% of its mean size.", "by_other_methods": {"about": "Enthalpy at 298 K, partly from measurement. The gases and the solid's free atoms are in each method, in Gaussians, with rev-vdW-DF2's vibrations. The atoms condense by their elements' measured enthalpies of sublimation (CRC Handbook, 2000), and a compound forms from its elements in rev-vdW-DF2. It has no spin–orbit coupling, whose lowering of a heavy atom would put deposition further downhill. No rate or simulation uses it. Against the tabulated enthalpies of 12 reductions of gaseous halides and oxides by H₂, the mean absolute error was 0.46 eV (20% of the mean size) in ωB97M-V, 0.55 (23%) in ωB97M(2) and 0.35 (15%) in CCSD(T). So ωB97M-V missed our pass mark (0.5 eV and 15%). On the 26 reactions by which the slabs' methods were checked, the mean absolute error was 0.72 eV (21% of the mean size) in ωB97M-V, 0.85 (25%) in ωB97M(2) and 0.32 (9.4%) in CCSD(T). On the 3 that burn ligands, the mean absolute error was 1.68 eV (2.7% of the mean size) in ωB97M-V, 1.68 (2.7%) in ωB97M(2) and 0.32 (2.1%) in CCSD(T) (on the 1 that gave a value). No scored case had Rh or Ir. The double hybrid ωB97M(2) can break down on Ni and Co complexes: it gives 4.0 eV for Ni(CO)4 → Ni + 4 CO, over twice CCSD(T)'s 1.9. No scored case had Co.", "enthalpy_at_25_°C_eV": {"ωB97M-V": -0.52, "ωB97M(2)": -0.29}}}, "doses": [{"dose": "CoCl2", "sum": "1/2 [CoCl2]2(g) + Si* → Co(s) + SiCl2(g)", "steps": [{"step": "[CoCl2]2(g) → 2 CoCl2*", "times": "1/2", "rev-vdW-DF2": [-5.22, 0.0, 3.7, 3.6, 3.3], "r²SCAN+rVV10": [-4.8, 0.0, 3.7, 3.5, 2.7], "optB88-vdW": [-5.14, 0.0, 3.7, 3.6, 3.1], "RPBE": [-2.94, 0.0, 3.1, 1.4, 0.1]}, {"step": "CoCl2* → CoCl* + Cl*, with no saddle by assumption", "note": "Many starts of CoCl2* fell apart as they relaxed on the learned potential PET-MAD, so the simulation lets it split and rejoin with no saddle, beside any path that has one. DFT didn't test that.", "reaction_energy_eV": {"rev-vdW-DF2": 0.04, "r²SCAN+rVV10": -0.18, "optB88-vdW": 0.05, "RPBE": -0.19}}, {"step": "CoCl* → Co* + Cl*", "rev-vdW-DF2": [-0.14, 0.14, 10.5, 10.8, 11.0], "r²SCAN+rVV10": [-0.17, 0.06, 11.4, 11.5, 11.6], "optB88-vdW": [-0.09, 0.18, 10.1, 10.4, 10.6], "RPBE": [0.21, 0.5, 6.7, 7.6, 8.3], "bonds_at_the_saddle": "Co–Cl 3.10 Å", "log10_prefactor": 12.0}, {"step": "Cl* + Si* → SiCl*", "rev-vdW-DF2": [0.11, 0.57, 7.0, 8.0, 8.8], "r²SCAN+rVV10": [0.19, 0.63, 6.3, 7.5, 8.3], "optB88-vdW": [0.08, 0.55, 7.2, 8.2, 8.9], "RPBE": [-0.31, 0.44, 8.4, 9.2, 9.8], "bonds_at_the_saddle": "Si–Cl 2.42 Å", "log10_prefactor": 13.1}, {"step": "SiCl* + Cl* → SiCl2*", "rev-vdW-DF2": [0.6, 0.71, 5.3, 6.6, 7.5], "r²SCAN+rVV10": [0.6, 0.74, 4.9, 6.3, 7.3], "optB88-vdW": [0.56, 0.68, 5.6, 6.8, 7.7], "RPBE": [0.45, 0.64, 6.0, 7.2, 8.0], "bonds_at_the_saddle": "Si–Cl 2.44 Å", "log10_prefactor": 12.8}, {"step": "SiCl2* → SiCl2(g)", "rev-vdW-DF2": [2.72, 2.72, -11.5, -6.6, -3.2], "r²SCAN+rVV10": [2.99, 2.99, -14.3, -9.0, -5.3], "optB88-vdW": [2.66, 2.66, -10.8, -6.1, -2.8], "RPBE": [1.86, 1.86, -2.2, 1.0, 3.2], "log10_prefactor": 17.3}, {"step": "Co* → Co(s)", "reaction_energy_eV": {"rev-vdW-DF2": -1.03, "r²SCAN+rVV10": -0.95, "optB88-vdW": -0.98, "RPBE": -0.94}}]}, {"dose": "Si2H6", "sum": "1/2 Si2H6(g) → 3/2 H2(g) + Si*", "steps": [{"step": "Si2H6(g) → 2 SiH2* + 2 H*", "times": "1/2", "note": "No minimum was found for Si2H6*, whose pieces stand for it.", "rev-vdW-DF2": [-3.87, 0.0, 5.0, 5.0, 4.9], "r²SCAN+rVV10": [-3.79, 0.0, 5.0, 5.0, 4.9], "optB88-vdW": [-3.47, 0.0, 5.0, 5.0, 4.9], "RPBE": [-2.35, 0.0, 5.0, 5.0, 4.9]}, {"step": "SiH2* → SiH* + H*", "note": "Its lowest proposed path had no saddle. Any further barrier is the height of a pose on that path over the lowest one.", "rev-vdW-DF2": [-0.21, 0.48, 8.5, 9.5, 10.2], "r²SCAN+rVV10": [-0.18, 0.41, 9.2, 10.1, 10.7], "optB88-vdW": [-0.21, 0.4, 9.3, 10.2, 10.8], "RPBE": [-0.21, 0.33, 10.1, 10.8, 11.3], "log10_prefactor": 13.7}, {"step": "SiH* → Si* + H*", "rev-vdW-DF2": [-0.16, 7.9, 8.8, 9.5], "r²SCAN+rVV10": [-0.1, 0.5, 8.0, 8.9, 9.6], "optB88-vdW": [-0.11, 7.9, 8.8, 9.5], "RPBE": [0.01, 0.55, 7.5, 8.5, 9.2], "bonds_at_the_saddle": "Si–H 1.54 Å", "log10_prefactor": 13.3}, {"step": "2 H* → H2*, with no saddle by assumption", "times": "3/2", "note": "Many starts of H2* fell apart as they relaxed on the learned potential PET-MAD, so the simulation lets it split and rejoin with no saddle, beside any path that has one. DFT didn't test that.", "reaction_energy_eV": {"rev-vdW-DF2": 0.81, "r²SCAN+rVV10": 0.94, "optB88-vdW": 0.78, "RPBE": 0.78}}, {"step": "H2* → H2(g)", "times": "3/2", "rev-vdW-DF2": [0.29, 0.29, 11.6, 12.0, 12.3], "r²SCAN+rVV10": [0.34, 0.34, 11.0, 11.6, 11.9], "optB88-vdW": [0.22, 0.22, 12.4, 12.7, 12.9], "RPBE": [0.02, 0.02, 13.0, 13.1, 13.1], "log10_prefactor": 14.6}]}]}, "competing_reactions": {"fastest_steps_of_each_reactant_and_ligand": {"CoCl2*": [{"step": "CoCl2* → CoCl* + Cl*, with no saddle by assumption", "values": "as above"}, {"step": "CoCl2* → CoCl* + Cl*", "rev-vdW-DF2": [0.04, 0.23, 10.1, 10.5, 10.9], "r²SCAN+rVV10": [-0.18, 0.1, 11.5, 11.7, 11.8], "optB88-vdW": [0.05, 0.25, 9.9, 10.4, 10.7], "RPBE": [-0.19, 0.29, 9.6, 10.1, 10.5], "bonds_at_the_saddle": "Co–Cl 2.83 Å", "log10_prefactor": 12.6}, {"step": "CoCl2* + Si* → CoCl* + SiCl*", "note": "Its top is the highest of several saddles.", "rev-vdW-DF2": [0.14, 0.38, 9.1, 9.8, 10.3], "r²SCAN+rVV10": [0.01, 0.09, 12.1, 12.3, 12.4], "optB88-vdW": [0.13, 0.41, 8.8, 9.6, 10.1], "RPBE": [-0.5, 0.15, 11.5, 11.8, 12.0], "bonds_at_the_saddle": "Co–Cl 4.01 Å, Cl–Si 2.07 Å", "log10_prefactor": 13.1}, {"step": "CoCl2* → CoCl2(g)", "rev-vdW-DF2": [3.39, 3.39, -18.4, -12.3, -8.0], "r²SCAN+rVV10": [3.11, 3.11, -15.4, -9.8, -5.9], "optB88-vdW": [3.31, 3.31, -17.6, -11.6, -7.4], "RPBE": [1.99, 1.99, -3.5, 0.0, 2.5], "log10_prefactor": 17.5}]}, "the_precursor_alone": {"about": "One dose and purge of the precursor on the clean face at 400 °C, in rev-vdW-DF2's simulation.", "gases_given_off_less_taken_up_per_nm2": {"CoCl2(g)": -11, "Cl2(g)": 9.1, "[CoCl2]2(g)": -1.3}, "left_on_each_nm2": {"Cl*": 8.2}, "doubt": "For its gases to leave at 400 °C, the model's crowding has to weaken their binding: Cl2's by at least 2.4 eV. On a real face they may stay, or react in another way.", "one_of_its_routes": "CoCl2(g) → Co(s) + Cl2(g)", "steps": [{"step": "CoCl2(g) → CoCl2*", "rev-vdW-DF2": [-3.39, 0.0, 1.3, 2.7, 3.5], "r²SCAN+rVV10": [-3.11, 0.0, 2.1, 3.2, 3.7], "optB88-vdW": [-3.31, 0.0, 1.7, 3.0, 3.6], "RPBE": [-1.99, 0.0, 3.7, 3.8, 3.8]}, {"step": "CoCl2* → CoCl* + Cl*, with no saddle by assumption", "values": "as above"}, {"step": "CoCl* → Co* + Cl*", "values": "as above"}, {"step": "2 Cl* → Cl2(g)", "note": "No minimum was found for Cl2*, whose pieces stand for it.", "rev-vdW-DF2": [4.75, 4.75, -34.1, -25.4, -19.3], "r²SCAN+rVV10": [5.43, 5.43, -41.4, -31.4, -24.5], "optB88-vdW": [4.73, 4.73, -33.9, -25.2, -19.2], "RPBE": [3.79, 3.79, -23.9, -17.0, -12.2], "log10_prefactor": 16.3}, {"step": "Co* → Co(s)", "values": "as above"}]}, "by_thermodynamics": {"about": "Each reactant's most favourable overall reaction by itself or with the film, whatever its rate, among the calculated solids and this network's gases, by rev-vdW-DF2's free energy at 300 °C.", "CoCl2": {"reaction": "[CoCl2]2(g) → 2 CoCl2(s)", "electronic energy, and free energy at 200, 300 and 400 °C with each gas at 1 bar, in eV": {"rev-vdW-DF2": [-2.24, -1.0, -0.76, -0.52], "r²SCAN+rVV10": [-3.19, -1.95, -1.71, -1.47], "optB88-vdW": [-2.57, -1.34, -1.09, -0.85], "RPBE": [-0.48, 0.75, 1.0, 1.24]}, "agreement": "The functionals disagree on the sign at 300 °C, where they differ by up to 2.71 eV, or 238% of its mean size."}, "Si2H6": {"reaction": "4 Co(s) + Si2H6(g) → 2 Co2Si(s) + 3 H2(g)", "electronic energy, and free energy at 200, 300 and 400 °C with each gas at 1 bar, in eV": {"rev-vdW-DF2": [-3.2, -4.14, -4.31, -4.49], "r²SCAN+rVV10": [-2.59, -3.53, -3.71, -3.88], "optB88-vdW": [-2.74, -3.68, -3.85, -4.03], "RPBE": [-2.51, -3.45, -3.62, -3.8]}, "agreement": "The functionals agree on the sign at 300 °C, where they differ by up to 0.69 eV, or 18% of its mean size."}}, "decomposition_in_the_gas": {"method": "Single points in Gaussian bases in our DFT code, on PBE0-D3(BJ) structures, for the single steps that a search with the learned potential OrbMol-v2 found likeliest. Saddles have transition-state theory's rates, and bonds that break without one a ceiling, from rejoining at every collision. The rates are for 10 Pa of the vapour in 100 Pa of N2, and are forward ones alone, so less is lost where the products rejoin. Surfaces, chains and routes of several steps aren't counted, and can be far faster. Against 5 measured rates of silanes' and aluminium alkyls' eliminations at high pressure, the rates were off by a mean factor of 18.1 in ωB97M-V, 19.8 in PBE0-D3(BJ) and 86.0 in r²SCAN-D4. As free-energy barriers, in ωB97M-V, 8 differences between them of over 0.2 eV (0.68 on average) were 29% off, and 100% had the right sign. So ωB97M-V missed our pass mark (tenfold, with differences under 50% off and 85% right in sign). No transition metal's rate was checked, nor the slowing at low pressure. These rates aren't in the simulation.", "CoCl2": {"fastest_at_400_°C": "CoCl2 → CoCl + Cl", "doubts": ["The splitting of Co2Cl4 isn't counted as decomposition. In ωB97M-V, under 0.1% of the formula units in 10 Pa are single CoCl2 at 100 °C, and 99.2% at 400 °C. The total lacks their reactions with each other, and the oligomers' own channels."], "log10 of a ceiling on the calculated channels' forward rate per second at 200, 300 and 400 °C": {"ωB97M-V": [-34.8, -26.1, -20.5], "PBE0-D3(BJ)": [-35.9, -26.8, -21.1], "r²SCAN-D4": [-36.8, -27.6, -21.7], "ωB97M(2)": [-34.3, -25.6, -20.1], "CCSD(T)": [-36.7, -27.6, -21.9]}}, "Si2H6": {"fastest_at_400_°C": "Si2H6 → SiH4 + SiH2", "doubts": ["Some of these results are doubtful; see the notes after them."], "log10 of the calculated channels' forward rate per second at 200, 300 and 400 °C": {"ωB97M-V": [-7.6, -3.8, -1.2], "PBE0-D3(BJ)": [-9.8, -5.4, -2.5], "r²SCAN-D4": [-9.9, -5.5, -2.6], "ωB97M(2)": [-8.0, -4.1, -1.5], "CCSD(T)": [-8.0, -4.1, -1.5]}, "notes_on_the_results": {"doubts": ["This molecule is one of the check's. At 327 °C and high pressure, ωB97M-V's rate for single molecules is 25 times too fast."]}}}}, "simulated_growth": {"about": "Simulated every 25 °C. Growth is the metal's atoms a nm² in the last cycle, and counts from 0.15. It's unlimited, as in chemical vapour deposition, if it's over 30 or if a dose of the precursor by itself still deposits over a quarter as much after 200 to 1,900 s of it, on the shared steps, which lack any traps or routes that this cycle's add. That deposit may then still be changing, by tenfold or more. What one reactant deposits otherwise is named at about that share, and etching is a net loss of the metal. Such rates assume an endless supply of gas. Self-limited growth needn't be saturated, since the cycle may clear the residues that stop a reactant by itself. A window is where growth is self-limited, the metal's share of the deposit is within 9 at.% of the film's, the precursor doesn't go on depositing with its residues, and no foreign solid is named. One is named only if it's favoured at the end of every dose (in unlimited growth, of the precursor's), among the elements and the incomplete set of compounds, nearly all binary, that were calculated. The face also has to hold over one atom a nm² of each of its foreign elements, even if only in whole ligands, so a solid may be favoured within a window too. Of several, the one that gains most for each of its atoms is named, though another may be more stable. Where the cycles swing, and no solid passes that test in all of them, one that passes it in over half of them is named. All four functionals put every checked deposition from a halide, a carbonyl or RuO4 too far uphill, by about half of its enthalpy's mean size, so a lack of growth, or etching, may be false even where they agree.", "doubt": "For this halide the functionals may err downhill. rev-vdW-DF2's enthalpy of 1/2 [CoCl2]2(g) → Co(s) + Cl2(g) at 25 °C is 0.99 eV, 40% under ωB97M-V's 1.66 (which uses the metal's measured sublimation), and optB88-vdW's is near it. So their growth, above all by the precursor alone, may be false or begin too cold. In rev-vdW-DF2 CoCl2's dose is over 10,000 times its vapour pressure at 50 to 225 °C, so it would probably just condense there. The model doesn't let it, so any growth there may be false.", "rev-vdW-DF2": {"°C": [100, 150, 200, 250, 300, 350, 400], "Co in a cycle": [21, 21, 20, 20, 19, 21, 29], "Co from the precursor alone": [0, 0, 0, 0.024, 0.23, 1.8, 9.1]}, "r²SCAN+rVV10": {"outcomes": {"50 to 100 °C": "self-limited growth, with solid CoSi favoured", "125 to 650 °C": "self-limited growth"}, "°C": [100, 150, 200, 250, 300, 350, 400], "Co in a cycle": [22, 21, 20, 20, 19, 19, 20], "Co from the precursor alone": [0, 0, 0, 0, 0, 0, 0]}, "optB88-vdW": {"outcomes": {"50 °C": "self-limited growth, with solid Co2Si favoured", "75 to 600 °C": "self-limited growth", "625 to 650 °C": "unlimited growth"}, "°C": [100, 150, 200, 250, 300, 350, 400], "Co in a cycle": [19, 18, 18, 18, 18, 20, 20], "Co from the precursor alone": [0, 0, 0, 0.0066, 0.057, 0.33, 1.0]}, "RPBE": {"outcomes": {"50 °C": "self-limited growth, with solid Co2Si favoured", "75 to 650 °C": "self-limited growth"}, "°C": [100, 150, 200, 250, 300, 350, 400], "Co in a cycle": [17, 16, 14, 15, 16, 16, 16], "Co from the precursor alone": [0, 0, 0, 0, 0, 0, 0]}, "rev-vdW-DF2, if every adsorbate crowds every other": {"50 °C": "no growth of Co, with solid CoSi favoured", "75 °C": "self-limited growth, with solid CoSi favoured", "100 °C": "no growth of Co", "125 to 200 °C": "no growth of Co, with solid CoCl2 favoured", "225 to 250 °C": "no growth of Co", "275 to 375 °C": "self-limited growth", "400 to 650 °C": "unlimited growth"}, "rev-vdW-DF2, if a metal atom can join or leave the film with one halogen, as at a kink": {"50 to 350 °C": "self-limited growth", "375 to 650 °C": "unlimited growth"}}, "one_simulated_cycle": {"about": "Cycle 5 of rev-vdW-DF2's simulation at 225 °C, on each nm². Only the largest amounts are given.", "doses": [{"dose": "CoCl2", "gases_given_off_less_taken_up": {"[CoCl2]2(g)": -9.8, "SiCl2(g)": 8.3, "SiCl4(g)": 2.5, "CoCl2(g)": -0.21}, "left_after_its_purge": {"Cl*": 9.3, "SiCl3*": 3.3}}, {"dose": "Si2H6", "gases_given_off_less_taken_up": {"H2(g)": 20, "Si2H6(g)": -8.2, "SiH2Cl2(g)": 3.4, "SiHCl3(g)": 1.5, "SiCl2(g)": 0.66}, "left_after_its_purge": {"Si*": 14, "Cl*": 6.5}}]}, "simulated_window_up_to_400_°C": {"rev-vdW-DF2": "75 to 375 °C", "r²SCAN+rVV10": "125 to 400 °C", "optB88-vdW": "75 to 400 °C", "RPBE": "75 to 400 °C", "agreement": "All have one, and share 125 to 375 °C.", "rev-vdW-DF2, if every adsorbate crowds every other": "275 to 375 °C", "rev-vdW-DF2, if a metal atom can join or leave the film with one halogen, as at a kink": "50 to 350 °C", "caveat": "Within rev-vdW-DF2's window, a long dose of the precursor by itself favours solid CoCl2. So it would condense at this pressure.", "solids_within_a_cycle": "At 225 °C rev-vdW-DF2 favours solid CoCl2 after CoCl2, by 0.03 eV an atom; and CoSi after Si2H6, by 0.70 eV an atom. The model keeps such atoms on top, for another dose to remove, so a real film may be less pure, or that solid.", "self-limited growth, without the window's other conditions": {"rev-vdW-DF2": "50 to 375 °C", "r²SCAN+rVV10": "50 to 400 °C", "optB88-vdW": "50 to 400 °C", "RPBE": "50 to 400 °C"}}}